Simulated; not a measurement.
{"formula": "ZrCoGe", "space_group": "Pnma", "property": "magnetic ground state among collinear orders", "method": {"name": "r²SCAN", "program": "dft", "known_error": "On metals of V to Ni other than oxides and halides in our tests, it told rightly whether a magnet has a net moment or is an antiferromagnet in 82 of 96, made strong magnets' net moments 14% too large on average, and gave moments to 13 of 22 that have no magnetic order. Its competing phases and elements may have used one too. Put on one zero, their energies agreed within 0.13 meV per atom in nine of ten, but about one magnetic run in fifty ended in another state."}, "notes": ["The moments are spins alone, and a site's is that within a sphere whose radius is about 0.4 of its atom's shortest bond.", "r²SCAN can give a metal moments that are too large, or that the real one lacks, and can choose the wrong order."], "caution": "Some of these results are doubtful; see the notes after them.", "structure": {"cell": {"a": 6.542, "b": 4.03, "c": 7.104}, "sites": [["Zr", "4c", 0.0017, 0.25, 0.2061], ["Co", "4c", 0.3511, 0.25, 0.9308], ["Ge", "4c", 0.2229, 0.25, 0.6004]], "relaxed_in": "r²SCAN", "starting_structure": "a calculated one from the Materials Project"}, "values": {"magnetic_order": "antiferromagnetic", "kind_of_order_is_decided_in_this_method": true, "net_moment_μB_per_formula_unit": 0.0, "site_moments_μB": {"Co": [1.18, -1.18]}, "list_of_orders": [{"order": "the ground state's order (spins opposed in none of the Co–Co pairs at 2.98 Å, all at 4.19 Å and all at 5.55 Å)", "energy_meV_per_magnetic_atom": -6.1}, {"order": "parallel spins", "energy_meV_per_magnetic_atom": 0}, {"order": "spins opposed in none of the Co–Co pairs at 2.98 Å, half at 4.19 Å and half at 5.55 Å", "energy_meV_per_magnetic_atom": 12.9}, {"order": "spins opposed in half of the Co–Co pairs at 2.98 Å, none at 4.19 Å and none at 5.55 Å", "energy_meV_per_magnetic_atom": 16.7}, {"order": "spins opposed in all of the Co–Co pairs at 2.98 Å, half at 4.19 Å and half at 5.55 Å", "energy_meV_per_magnetic_atom": 57}]}, "ground_state": {"method": "r²SCAN", "program": "dft", "energy_above_hull_meV_per_atom": 0}, "notes_on_the_results": {"notes": ["By their coarse meshes of k-points, the list's energies can be several meV off.", "Learned potentials relaxed some other structures of this formula and put them higher, and DFT didn't calculate them, so one may still be lower.", "Spins are parallel out to 4.03 Å, and opposed in all of the Co–Co pairs at 4.16 Å and in all at 4.29 Å. The spins form (100) layers 1.3 to 1.9 Å apart, two up and two down.", "This is the lowest state found from 16 collinear starts. The list's distances and energies, per Co, are from rougher runs with fewer k-points, on the structure relaxed from parallel spins. With the two compared states relaxed and with the full k-points, this state lies 10.1 meV per Co below parallel spins. The list leaves out further states, from +22 up."]}}